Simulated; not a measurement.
{"formula": "NH4AgWS4", "space_group": "I-4", "property": "phonon spectrum", "method": {"name": "harmonic phonons by finite displacements in r²SCAN+rVV10", "program": "Our DFT code for the forces and phonopy 4.13 for the interpolation, with our own scripts for the force constants and sums", "known_error": "In our tests of r²SCAN, 11 of 136 crystals with a measured structure had an imaginary mode, and in 7 crystals whose lowest mode was at 20i to 73i cm⁻¹, VASP's lay within 9 cm⁻¹ of it."}, "notes": ["The force constants are from frozen waves at 4 distinct wavevectors, on a superlattice that is at least 11 Å across.", "The LO–TO splitting is from Born charges and ε∞ found by perturbation theory in our DFT code with r²SCAN.", "The optical frequencies at Γ are without the shift of the longitudinal modes.", "The zone's boundary is listed only where a wave doubles the cell.", "The dispersion's lines are in the reciprocal axes of the conventional cell, and run from Γ up to the wave that doubles the primitive cell. A point with * is interpolated, which is least sure for the lowest branches, and can make a real mode imaginary. At ζ = 0 the longitudinal modes have their shift for that direction.", "A negative frequency is an imaginary one.", "Wavevectors q are in the reciprocal axes of the conventional cell. After ≡ comes the shortest equivalent one.", "The values leave out spin–orbit coupling.", "The remaining notes are on the crystal's structure and ground state.", "r²SCAN+rVV10 puts Cu's and Ag's filled d levels too high, so such a compound's gap is typically 0.6 to 1.1 eV too narrow, and can close."], "caution": "Some of these results are doubtful; see the notes after them.", "values": {"has_imaginary_modes": true, "most_imaginary_frequency_cm-1": -163, "most_imaginary_at": "q = (1/2, 0, 1/2)", "highest_frequency_cm-1": 3376, "optical_frequencies_at_gamma_cm-1": [-159, -159, 37, 57, 57, 94, 143, 144, 144, 181, 181, 188, 207, 207, 241, 250, 253, 440, 444, 444, 470, 1377, 1433, 1433, 1636, 1696, 3281, 3353, 3364, 3364], "highest_longitudinal_frequency_at_gamma_cm-1": 3376, "frequencies_at_zone_boundary_cm-1": {"q = (1/2, 0, 1/2)": [-163, -160, 29, 34, 44, 48, 65, 86, 106, 114, 144, 158, 162, 177, 192, 205, 206, 241, 249, 261, 449, 450, 457, 468, 1378, 1435, 1436, 1638, 1696, 3280, 3355, 3364, 3367], "q = (1/2, 1/2, 0)": [-162, -157, -14, 33, 39, 44, 66, 70, 72, 142, 153, 153, 164, 188, 198, 200, 205, 241, 251, 256, 443, 447, 460, 469, 1376, 1434, 1441, 1640, 1697, 3281, 3354, 3363, 3374], "q = (0, 0, 1) ≡ (1, 0, 0)": [-162, -162, 27, 44, 44, 45, 66, 66, 79, 140, 140, 144, 175, 175, 189, 201, 201, 238, 256, 257, 446, 459, 459, 467, 1379, 1435, 1435, 1642, 1701, 3282, 3358, 3365, 3365]}, "dispersion_cm-1": {"(ζ, 0, 0)": {"ζ = 0": [-159, -150, 0, 0, 0, 37, 57, 57, 94, 143, 144, 152, 181, 188, 191, 207, 212, 241, 250, 253, 440, 444, 460, 470, 1377, 1433, 1440, 1636, 1696, 3281, 3353, 3364, 3376], "ζ = 1/2*": [-161, -157, 20, 31, 35, 43, 59, 69, 79, 143, 146, 159, 165, 180, 198, 202, 205, 241, 253, 255, 443, 451, 458, 469, 1377, 1435, 1438, 1639, 1698, 3281, 3354, 3365, 3372], "ζ = 3/4*": [-162, -161, 25, 40, 42, 44, 62, 68, 80, 142, 143, 148, 170, 177, 194, 201, 202, 239, 255, 256, 445, 456, 458, 468, 1378, 1435, 1436, 1641, 1700, 3281, 3356, 3365, 3368], "ζ = 1": [-162, -162, 27, 44, 44, 45, 66, 66, 79, 140, 140, 144, 175, 175, 189, 201, 201, 238, 256, 257, 446, 459, 459, 467, 1379, 1435, 1435, 1642, 1701, 3282, 3358, 3365, 3365]}, "(ζ, ζ, 0)": {"ζ = 0": [-159, -150, 0, 0, 0, 37, 57, 57, 94, 143, 144, 152, 181, 188, 191, 207, 212, 241, 250, 253, 440, 444, 460, 470, 1377, 1433, 1440, 1636, 1696, 3281, 3353, 3364, 3376], "ζ = 1/4*": [-160, -154, -13, 22, 34, 41, 59, 63, 84, 142, 148, 153, 172, 187, 195, 206, 207, 241, 251, 254, 442, 444, 460, 469, 1376, 1434, 1441, 1638, 1696, 3281, 3354, 3364, 3375], "ζ = 1/2": [-162, -157, -14, 33, 39, 44, 66, 70, 72, 142, 153, 153, 164, 188, 198, 200, 205, 241, 251, 256, 443, 447, 460, 469, 1376, 1434, 1441, 1640, 1697, 3281, 3354, 3363, 3374]}, "(0, 0, ζ)": {"ζ = 0": [-159, -159, 0, 0, 0, 57, 57, 60, 94, 143, 144, 144, 181, 181, 188, 207, 207, 241, 250, 256, 444, 444, 461, 470, 1378, 1433, 1433, 1636, 1696, 3281, 3357, 3364, 3364], "ζ = 1/2*": [-161, -161, 34, 34, 47, 47, 47, 95, 106, 115, 144, 144, 175, 175, 185, 207, 207, 240, 249, 262, 451, 451, 454, 470, 1379, 1434, 1434, 1637, 1697, 3281, 3357, 3364, 3364], "ζ = 3/4*": [-162, -162, 33, 39, 39, 60, 60, 71, 87, 137, 141, 141, 175, 175, 187, 203, 203, 239, 252, 260, 449, 456, 456, 468, 1379, 1435, 1435, 1640, 1699, 3281, 3358, 3365, 3365], "ζ = 1": [-162, -162, 27, 44, 44, 45, 66, 66, 79, 140, 140, 144, 175, 175, 189, 201, 201, 238, 256, 257, 446, 459, 459, 467, 1379, 1435, 1435, 1642, 1701, 3282, 3358, 3365, 3365]}}, "density_of_states": {"bin_width_cm-1": 200, "percent_of_modes": [39, 15, 12, 0, 0, 0, 3, 6, 6, 0, 0, 0, 0, 0, 0, 0, 12], "percent_imaginary": 6.2}, "mean_frequency_cm-1": null, "zero_point_energy_meV_per_atom": null, "vibrational_entropy_J_per_K_mol_atoms": null, "isochoric_heat_capacity_J_per_K_mol_atoms": null}, "structure": {"cell": {"a": 7.914, "c": 5.829}, "sites": [["Ag", "2a", 0, 0, 0], ["W", "2b", 0, 0, 0.5], ["N", "2c", 0, 0.5, 0.25], ["H", "8g", 0.0442, 0.4024, 0.3496], ["S", "8g", 0.1219, 0.7992, 0.7062]], "relaxed_in": "r²SCAN+rVV10", "starting_structure": "a calculated one from the Materials Project"}, "ground_state": {"method": "r²SCAN+rVV10", "program": "our DFT code", "energy_above_hull_meV_per_atom": 28, "magnetic_order": "none"}, "notes_on_the_results": {"notes": ["There are imaginary modes at 4 of the 4 wavevectors that were calculated. The lowest calculated mode is 163i cm⁻¹ at q = (1/2, 0, 1/2). It has 96% of its kinetic energy on H. H moves furthest. So the crystal would distort at 0 K, unless zero-point motion prevents it. Heat can make such a structure stable, which harmonic phonons can't show.", "The sums over the modes don't count as values, since they need every mode to be real. With every imaginary mode, which is 6.2% of all, taken as a real one of the same size, the sums over the zone give a mean frequency of 776 cm⁻¹, a zero-point energy of 144.3 meV per atom, and at 298 K an entropy of 25.6 and a heat capacity of 16.6 J/(K·mol of atoms). The lowest gap in the spectrum runs from 106 to 114 cm⁻¹."]}, "run_times": {"this_property": ["Our DFT code, r²SCAN+rVV10 single point, 78 runs: from 5 s (11 atoms, 128 k-points) to 16 s (22 atoms, 64 k-points) on 16 vCPUs (AMD EPYC), summing to 14 min.", "Our DFT code, r²SCAN DFPT permittivity and Born charges with their ground state (11 atoms, 96 k-points, further k-points of its own for the field's response): 11 s on 16 vCPUs (AMD EPYC).", "phonopy, phonon spectrum and thermal properties from given force constants (11 atoms): 6 s on 4 vCPUs (AMD EPYC).", "phonopy, phonon density of states from given force constants (11 atoms): 4 s on 4 vCPUs (AMD EPYC).", "phonopy, phonon dispersion from given force constants (11 atoms): 2 s on 4 vCPUs (AMD EPYC).", "Together these used 3.9 vCPU-hours."]}}